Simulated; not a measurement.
{"reaction": "InH2Et → InH2 + Et", "what": "Loss of Et from ethyldihydridoindium as a radical, in the gas", "ligands": {"Et": "ethyl"}, "about": "Each species is calculated as one uncharged molecule in vacuum, in its lowest form found, whatever its form in a real solid, liquid or vapour. Molecules are chosen to fill series, and some have never been made.", "series": ["Loss of Et from MH2Et as a radical, in the gas", "Loss of X from InH2X as a radical, in the gas", "Loss of Et from InEtZ2 as a radical, in the gas", "Loss of Et from InEtₙH₃₋ₙ as a radical, in the gas"], "method": {"program": "The DFT code, in Gaussian basis sets, with all electrons and scalar relativity (X2C).", "structures": "Shapes, conformers and spins were searched with the learned potential OrbMol-v2. The lowest few of each spin were then relaxed in PBE0-D3(BJ), which also gave the harmonic vibrations. That used x2c-TZVPPall on C and H, and the energies' basis on other atoms.", "energies": "Single points on those structures, each with a search for lower electronic states, in x2c-TZVPPall (quadruple zeta from K on) with added diffuse functions, and with no counterpoise correction. Open shells are unrestricted, and so is a singlet where that lowers it. Each species has the spin that is lowest in ωB97M-V, which is the main method. ωB97M(2) is a double hybrid.", "CCSD(T)": "On restricted Hartree–Fock orbitals, in x2c-TZVPPall, plus MP2's change on going to x2c-QZVPPall with added diffuse functions. Hf to Hg instead have cc-pwCVTZ-PP and cc-pwCVQZ-PP, with core potentials. The valence is correlated, with any shells just under it, and the rest is frozen. It isn't extrapolated to a complete basis.", "thermal_terms": "An ideal gas at 1 bar, of rigid rotors with PBE0-D3(BJ)'s unscaled harmonic vibrations. The entropy of modes under about 100 cm⁻¹ is damped by Grimme's formula. Only one conformer counts, so entropies and free energies of floppy molecules are rough. All the methods share these terms, and the spin–orbit shift.", "charges_and_bond_orders": "Intrinsic charges and spin populations come from the DFT code's own form of intrinsic atomic orbitals, and bond orders are Wiberg–Mayer indices in similar orbitals.", "spin_orbit_coupling": "Its shift is that of self-consistent two-component PBE0, in a triple-zeta basis with spin–orbit core potentials on heavy atoms. A light degenerate radical has its first-order lowering instead, and a free F, Cl or Br atom has its hydride's shift plus that lowering (an atom's from the DFT code's built-in PBE atom)."}, "check_against_measurements": "This reaction counts as unchecked, as the check had too few cases like it. On 36 measured main-group bond enthalpies (nearly all to H, halogens or alkyls, and none of them to Ga or In), ωB97M-V is off by a mean of 10 kJ/mol (3.1%), and passes the marks that were set beforehand.", "check_of_the_search": "Of 139 random reactions that were searched again, with 2.5 times the effort and other random starts, 0 of 263 species and 2 of 32 saddles came out over 4 kJ/mol lower. The largest fall in a barrier was 41 kJ/mol (13%). The reaction enthalpies moved by a mean of 0.1 kJ/mol (0.04%). That leaves out 1 whose repeat hadn't ended.", "products_less_reactants": {"enthalpy_at_298_K_kJ_per_mol": {"ωB97M-V": 248.1, "PBE0-D3(BJ)": 235.2, "r²SCAN-D4": 218.3, "ωB97M(2)": 251.4, "CCSD(T)": 248.8}, "agreement": "The 5 values agree on its sign. They span 33 kJ/mol, or 13% of ωB97M-V's.", "its_parts_kJ_per_mol": {"ωB97M-V electronic energy": 262.5, "spin–orbit shift": -0.1, "PBE0-D3(BJ) zero-point energy": -19.0, "heating to 298 K": 4.7}, "PBE0-D3(BJ)_entropy_at_298_K_J_per_mol_K": 165, "ωB97M-V_Gibbs_energy_at_1_bar_kJ_per_mol": {"298 K": 199, "500 K": 165, "700 K": 132}, "D3(BJ)_dispersion's_part_of_PBE0's_value_kJ_per_mol": 6.1}, "the_broken_bond_in_PBE0-D3(BJ)": {"ligand": "Et", "distances_Å": {"In–C": 2.166}, "bond_order": 0.87, "relaxed_force_constant_N_per_m": 184, "ligand's_intrinsic_charge_e": -0.29, "ligand's_Bader_charge_e": -0.37, "electronic_energy_to_part_the_unrelaxed_fragments_kJ_per_mol": 284, "their_relaxation_afterwards_kJ_per_mol": {"the rest": -1, "the ligand": -34}}, "ceilings_on_the_rate": {"method": "A rough ceiling, as no path was searched: the equilibrium constant, times the rate at which the two products would rejoin if every collision of hard spheres 5 Å across did so, and at most kT/h. A barrier to rejoining, a change of spin or the need to line up makes the real rate lower, perhaps by powers of ten. It's the forward rate alone, in the high-pressure limit, so a small molecule at a reactor's pressure can be far slower, and a surface far faster. The rates aren't checked against measurements, and an error of 10 kJ/mol changes one 8-fold at 300 °C. The methods share their entropies, whose error can be tenfold too, and isn't in the spread.", "200 °C": {"log10_of_the_rate_per_s": {"ωB97M-V": -8.8, "PBE0-D3(BJ)": -7.4, "r²SCAN-D4": -5.6, "ωB97M(2)": -9.2, "CCSD(T)": -8.9}, "spread_across_methods_in_powers_of_ten": 3.7, "in_ωB97M-V": {"set_by": "the products' parting", "ΔH_kJ_per_mol": 248, "log10_of_the_prefactor_of_exp(−ΔH/RT)_per_s": 18.5}}, "300 °C": {"log10_of_the_rate_per_s": {"ωB97M-V": -4.1, "PBE0-D3(BJ)": -2.9, "r²SCAN-D4": -1.4, "ωB97M(2)": -4.4, "CCSD(T)": -4.2}, "spread_across_methods_in_powers_of_ten": 3.0, "in_ωB97M-V": {"set_by": "the products' parting", "ΔH_kJ_per_mol": 247, "log10_of_the_prefactor_of_exp(−ΔH/RT)_per_s": 18.4}}, "400 °C": {"log10_of_the_rate_per_s": {"ωB97M-V": -0.8, "PBE0-D3(BJ)": 0.2, "r²SCAN-D4": 1.5, "ωB97M(2)": -1.0, "CCSD(T)": -0.8}, "spread_across_methods_in_powers_of_ten": 2.6, "in_ωB97M-V": {"set_by": "the products' parting", "ΔH_kJ_per_mol": 246, "log10_of_the_prefactor_of_exp(−ΔH/RT)_per_s": 18.3}}}, "species": [{"species": "InH2Et", "name": "ethyldihydridoindium", "formula": "C2H7In", "spin": "singlet", "starts_relaxed": {"by the learned potential": 24, "by DFT, until clearly higher": 2}, "in_PBE0-D3(BJ)": {"bonds_to_the_centre": [{"ligand": "H", "count": 2, "distances_Å": {"In–H": 1.733}, "bond_order": 0.92, "relaxed_force_constant_N_per_m": 182, "ligand's_intrinsic_charge_e": -0.19}, {"ligand": "Et", "count": 1, "distances_Å": {"In–C": 2.166}, "bond_order": 0.87, "relaxed_force_constant_N_per_m": 184, "ligand's_intrinsic_charge_e": -0.29}], "angles_degrees": {"C–In–H": [120, 121], "H–In–H": [119]}, "centre's_charge_e": {"intrinsic": 0.68, "Bader": 1.13}, "dipole_moment_D": 0.83, "highest_filled_level_eV": -7.09, "orbital_gap_eV": 5.53, "zero_point_energy_kJ_per_mol": 198.2, "entropy_at_298_K_J_per_mol_K": 325, "strongest_harmonic_infrared_bands_[cm⁻¹,km/mol]": [[355, 56], [450, 65], [604, 182], [631, 74], [1779, 520]], "atoms_Å": "In 0.000 0.000 0.000; H 1.050 0.646 -1.218; H -1.095 -1.279 -0.416; C -0.946 0.115 2.986; C 0.039 0.767 2.025; H -0.773 -0.960 3.077; H -1.979 0.240 2.655; H -0.876 0.540 3.992; H -0.132 1.845 1.959; H 1.068 0.658 2.384"}}, {"species": "InH2", "name": "indium dihydride", "formula": "H2In", "spin": "doublet", "⟨S²⟩_in_ωB97M-V": 0.753, "starts_relaxed": {"by the learned potential": 8, "by DFT, until clearly higher": 3}, "in_PBE0-D3(BJ)": {"bonds_to_the_centre": [{"ligand": "H", "count": 2, "distances_Å": {"In–H": 1.758}, "bond_order": 0.94, "relaxed_force_constant_N_per_m": 160, "ligand's_intrinsic_charge_e": -0.17}], "angles_degrees": {"H–In–H": [121]}, "centre's_charge_e": {"intrinsic": 0.35, "Bader": 0.72}, "centre's_intrinsic_spin_population": 0.8, "dipole_moment_D": 0.42, "highest_filled_level_eV": -5.42, "orbital_gap_eV": 2.86, "zero_point_energy_kJ_per_mol": 23.4, "entropy_at_298_K_J_per_mol_K": 234, "strongest_harmonic_infrared_bands_[cm⁻¹,km/mol]": [[605, 144], [1625, 130], [1686, 473]], "atoms_Å": "In 0.000 0.000 0.000; H 0.752 0.451 -1.524; H 0.871 -0.969 1.181"}}, {"species": "Et", "name": "ethyl radical", "formula": "C2H5", "smiles": "[CH2]C", "spin": "doublet", "⟨S²⟩_in_ωB97M-V": 0.753}], "run_times": ["search over shapes, conformers and spins, with the learned potential OrbMol-v2, 3 runs (3 to 10 atoms): 9 to 40 s each on 4 vCPUs (AMD EPYC, Intel Xeon).", "PBE0-D3(BJ) relaxations and vibrations, in the DFT code, 3 runs (3 to 10 atoms): 20 to 124 s each on 4 vCPUs (AMD EPYC).", "single points in four functionals, with PBE0's charges and bond orders, in the DFT code, 3 runs (3 to 10 atoms): 19 to 75 s each on 4 vCPUs (AMD EPYC).", "PBE0 single points without and with spin–orbit coupling, in the DFT code, 3 runs (3 to 10 atoms): 6 to 13 s each on 4 vCPUs (AMD EPYC).", "CCSD(T) in a triple-zeta basis, and MP2 in a quadruple-zeta one, in the DFT code (10 atoms): 39 s on 8 vCPUs (AMD EPYC).", "CCSD(T) in a triple-zeta basis, and MP2 in a quadruple-zeta one, in the DFT code, 2 runs (3 to 7 atoms): 9 to 17 s each on 4 vCPUs (AMD EPYC).", "PBE0-D3(BJ) single points of the two unrelaxed fragments, in the DFT code (3 atoms): 10 s on 4 vCPUs (AMD EPYC)."]}